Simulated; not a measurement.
{"film": "Ru", "face": "Ru(0001)", "precursor": "Ru(CH2CHCHCH2)(CO)3", "co_reactants": ["chd"], "abbreviations": {"chd": "1,3-cyclohexadiene, C6H8", "C6H6": "benzene, C6H6"}, "about": "A calculated cycle of thermal atomic layer deposition (ALD), in growth on one face of the film itself, so it says nothing of nucleation on another material. Its values are calculated, and use a measurement only where they say so. The precursor and the process may never have been tried, and volatility wasn't calculated. * marks an adsorbed species, (g) a gas and (s) a solid. Formulas show which atoms are joined, and no multiple bonds.", "caveat": "In rev-vdW-DF2's tests of this slab with Cl, CO and an adatom, a finer k-mesh than the energies' moved an energy of adsorption by up to 0.01 eV (0.5%), a wider cell (where the site was the same) by 0.01 eV (0.6%), and more held layers by 0.07 eV (3.3%), where the percentages are of those energies' mean size.", "series": ["Thermal ALD on Ru(0001) with chd, in which the metal's precursor changes", "Thermal ALD on Ru(0001) from Ru(CH2CHCHCH2)(CO)3, in which the co-reactant changes", "Thermal ALD from Ru(CH2CHCHCH2)(CO)3 and chd, in which the film or its face changes"], "conditions": "Ru(CH2CHCHCH2)(CO)3 at 10 Pa for 2 s, then chd at 100 Pa for 10 s, each followed by 5 s in vacuum.", "method": {"slab": "The slab was cut from the crystal at rev-vdW-DF2's lattice (a = 2.711, c = 4.276 Å), and is 6.4 Å thick, with its lowest 50% of atoms held.", "dft": "Plane-wave PAW DFT in our DFT code. Each adsorbed fragment and each step was calculated alone on a slab about 11 to 14 Å wide. Learned potentials proposed poses and paths, and rev-vdW-DF2 gave the structures and the adsorbates' harmonic vibrations. r²SCAN+rVV10, optB88-vdW and RPBE are single points on those. optB88-vdW is close kin to rev-vdW-DF2, so their agreement shows little. RPBE has no dispersion, and can leave a molecule unbound on those structures, which acts as a false barrier to its landing, so its kinetics means little for bulky precursors.", "network": "The steps were listed by rule: the loss of each ligand, the scissions of small fragments, chosen transfers of H and of ligands, and the ways to volatile products. A step outside that list may be faster. A metal complex or silane that any of our cycles doses is taken only in the pose in which it lands, even where a step makes it on the face. Some have a form that is lower by 0.2 to about 2 eV, so such a step can be far too slow. A larger ligand breaks down only by the one or two routes that a rough search with the learned potential PET-MAD found easiest, and takes H in one order. That choice matters: for one Ru precursor, adding other cycles' carbon fragments cut the growth 7 to 600 times, and the precursor's own deposition thousands of times.", "rates": "Harmonic transition-state theory, on the adsorbates' own modes less a saddle's lowest, with those under 50 cm⁻¹ raised to that, and ideal gases with their full entropy. There's no tunnelling, and equivalent paths count once. Diffusion and a molecule's landing in its adsorbed state are assumed to have no barrier. An atom joins or leaves a solid, with no barrier, as a bare adatom. On a flat face a lone one usually lies well above the solid, so the last ligand may leave more easily at a real step or island. A metal atom can also do so with one of the face's O, as at a kink, and in a further run with one halogen. Either can give etching, which may or may not be real. Where DFT's layers of a compound film's own elements, or of Al or Zn, gather into islands, atoms also pass straight between those and the solids, which can speed etching as well as growth, though a step's values are a lone adatom's. Other atoms first have to leave theirs.", "simulation": "Our own mean-field rate equations, with 15 sites a nm² and nothing fitted to measurements, ran from the clean face for up to 100 cycles. Residues can go on building up for thousands, so even a growth that isn't marked as still changing may later fall, or stop. By-products never return, one with a metal, Si or B but no C or H leaves no faster than its vapour pressure in that functional allows (where it isn't also a reactant, and the calculated solids and 100 Pa of O2 can make it up; RPBE's is often many powers of ten above the others', and can give false etching), and the face keeps its structure. In a cycle, residues stay on top and block the face, and a solid that their chemical potentials favour is only noted. The precursor was also run by itself, on the steps that all its cycles on this face share, and once more with its metal's carbides, nitrides, oxides and phosphides free to grow and one atomic layer of the film within reach. Any carbon of its own can also become graphite, with no barrier, in a third such run, and in no other. In those three its own O, and its N except on a nitride, are crowded as its other fragments are. No other solid has a surface of its own, so the model can miss the growth of an oxide that ends a real window. The cycles ended sooner only where they repeated exactly, or were very slow to integrate. Any others are marked as still changing if their deposit varied by over 5% plus 0.005 atoms a nm² in the last 30, unless they swing. A swing's mean can depend on the time steps. Bare foreign adatoms that are under 1e-20 a site name no solid, unless the face also holds islands of them, or bare carbon chains.", "crowding": "A fragment's binding weakens as in DFT's layers of it, or of one with the same two or more atoms other than H, and steeply beyond the densest, which a small cell can make too sharp for a large ligand. Any other, and NH3, is raised by the layer's spreading pressure times its van der Waals footprint, and if it's volatile by at most its binding. Any attraction in DFT's layers is left out, unless single atoms gather into islands. A gas with a calculated vapour pressure counts as volatile above 1e-4 Pa, a sharp switch that can itself start or stop the growth. Only this cycle's own layers lend their curves, so another cycle on this face may crowd the same fragment differently. A molecule that may lie on top of the layer takes almost no room, so one that evaporates slowly can pile up past a layer. A metal complex's saddle is raised as its reactants are, and any other by the mean of its two sides. There are no hydrogen bonds between unlike species, so NH3 and H2O are hindered too much. In 5678 of our rev-vdW-DF2 calculations of a fragment or a saddle in a layer of another, made after this rule was chosen, the mean rise was 0.52 eV, and 0.80 eV by this rule, whose mean error was 0.50 eV (77% of the rises' mean size). 40% of those layers were of O, CO, Cl or F, and 75% on pure metals. A full layer can jam, since a step's products need their whole size in it, which can give a false lack of growth. Growth can be very sensitive to those sizes: making one residue 7% smaller cut one cycle's a hundredfold, and giving fragments that differ only in H their own sizes, in place of one, moved some onsets by over 200 K, in several functionals alike. The model also assumes that H crowds only H, that bare metal atoms crowd only each other, that a co-reactant's own O, N, halogen, Si, B, Al or Zn species crowd only each other (but for O beside a halide or oxide precursor), and that all the rest crowd each other. In DFT's layers those groups do crowd each other. The assumption stands in for a real layer's defects and for reactions on top of it, so the groups' amounts can add up to more than a real face holds. One further run has a single group. Where a layer was calculated in two cells, and its lone fragment binds more strongly in the wider one than in the narrower, that gain is left out, as is any smaller repulsion."}, "checks_against_measurements": ["This model missed our pass mark against published processes (70% of each outcome right, and temperatures within 50 K, better than guessing their median and 75% in order). So did an earlier version, whose cases guided its changes. It ran at its own doses, on flat faces, and is fitted to no case, but wasn't built blind to any. Growth counted, self-limited or not, at any temperature that the paper tried, unless one foreign solid stayed favoured. The figures are rev-vdW-DF2's. Its new cases are too few for a pass. Of 6 processes that grew the metal, it grew it in 3, but all of those are just old cases with one more dose. In 6 that grew an oxide or a nitride, it grew no metal, but nothing else either. For 7 precursors, its temperatures of decomposition were a mean 219 K from the published ones (42% of the absolute temperature; +162 K with its sign), or 120 K (23%; +40 K) if their carbon can become graphite, against 85 K for guessing their median. Many of the published ones are only upper bounds, and one is disputed. On the old cases, which are no test of the changes, it grew the metal in 19 of the 24 that did (RPBE in 4, and rev-vdW-DF2 in 2 if every adsorbate crowds every other), and wrongly in 3 of the 11 that didn't. It was off by 78 K (16%; +58 K) in 18 lowest reported temperatures of growth, against 47 K for guessing, and by 267 K (50%; +255 K) in 8 of decomposition, or 126 K (24%; +37 K) with graphite, against 86 K. Temperatures outside 50 to 650 °C count as those ends, and without graphite 9 of the 15 precursors didn't decompose below 650 °C. Most of the processes that grew the metal burn the ligands of Ru, Rh or Ir, and none confirms the model's growth from a chloride, or of a silicide or an aluminide.", "Against the tabulated enthalpies of 26 whole reactions of 12 precursors (halides, carbonyls and RuO₄), for each molecule of precursor, the mean absolute error was 1.57 eV (47% of the mean size) in rev-vdW-DF2, 1.59 (47%) in r²SCAN+rVV10, 1.94 (57%) in optB88-vdW and 1.76 (52%) in RPBE. Every one was too far uphill in every method, so the methods' spread doesn't show this error. VASP repeated three of them in all but RPBE, and was a further 0.05 to 0.36 eV uphill (2% to 13% of the error). In rev-vdW-DF2, 93 differences between them of over 0.3 eV (5.1 on average) were 15% off, and 95% had the right sign. So rev-vdW-DF2 missed our pass mark (0.5 eV and 15%). For 3 that burn two precursors' ligands, the mean absolute error was 5.53 eV (8.9% of the mean size) in rev-vdW-DF2, 4.46 (7.1%) in r²SCAN+rVV10, 5.67 (9.1%) in optB88-vdW and 4.88 (7.8%) in RPBE. So rev-vdW-DF2 missed our pass mark (the same).", "Against 15 barriers of small molecules on Ru, Rh, Ir and NiAl, derived from measurements (three are those of functionals that match molecular beams, one of them RPBE), the mean absolute error was 0.41 eV (46% of the mean size) in rev-vdW-DF2, 0.50 (55%) in r²SCAN+rVV10, 0.35 (39%) in optB88-vdW and 0.16 (18%) in RPBE. On average rev-vdW-DF2 put the 7 from the gas 0.56 eV (77%) too low, the 5 splittings on the surface 0.29 eV (31%) too low and the 3 recombinations 0.28 eV (22%) too high. In rev-vdW-DF2, 29 differences between them of over 0.2 eV (0.87 on average) were 58% off, and 86% had the right sign. So rev-vdW-DF2 missed our pass mark (0.2 eV and 25%, with differences under 50% off and 85% right in sign). RPBE met it. Trends between faces are barely tested. No measured case had a halogen, a precursor or a large ligand, or was on Mo or a silicide.", "Against 9 binding energies of H, O and small molecules on Ru, Rh and Ir, derived from measurements, the mean absolute error was 0.33 eV (29% of the mean size) in rev-vdW-DF2, 0.49 (43%) in r²SCAN+rVV10, 0.33 (29%) in optB88-vdW and 0.29 (25%) in RPBE. In rev-vdW-DF2, all of them were too strong. RPBE's error is mostly that of NH₃ and two alkanes, which it binds too weakly or not at all. In rev-vdW-DF2, 7 differences between them of over 0.2 eV (0.61 on average) were 25% off, and 100% had the right sign. So rev-vdW-DF2 missed our pass mark (0.2 eV and 25%, with differences under 50% off and 85% right in sign). Trends between faces are barely tested. No measured case had a halogen, a precursor or a large ligand, or was on Mo or a compound."], "this_network": {"fragments": 74, "steps": {"with a saddle": 98, "with no saddle on their lowest proposed path": 2, "with an estimated top": 1}, "layers": 11}, "how_steps_are_given": "Each functional's list is the reaction energy and the barrier (electronic, in eV), and log10 of the rate constant per second at 200, 300 and 400 °C. All are for the bare face, and count from reactants that lie apart, so crowding changes them. A rate is the constant times each reactant's coverage, and a landing's is for one site at its dose's pressure. The bonds and the prefactor are rev-vdW-DF2's, and the prefactor goes with the electronic barrier at 300 °C. The lists of fastest steps rank only scissions, chosen transfers and desorption, and not additions or most other reverse steps, which may be faster.", "cycle": {"simulation": "rev-vdW-DF2's at 400 °C", "outcome": "no growth of Ru, with solid C favoured", "route": "A closed route for one unit of film, which doesn't run at any useful rate. It's pieced together from the commonest steps in any of that simulation's cycles, with a preference for taking up a co-reactant and for ordinary by-products.", "net": {"reaction": "Ru(CH2CHCHCH2)(CO)3(g) + 0.6136 chd(g) → Ru(s) + 21/22 C6H6(g) + 19/22 CH2CHCHCH2(g) + 3/2 CO2(g)", "electronic energy, and free energy at 200, 300 and 400 °C with each gas at 1 bar, in eV": {"rev-vdW-DF2": [-1.11, -2.08, -2.28, -2.47], "r²SCAN+rVV10": [-1.03, -2.01, -2.2, -2.4], "optB88-vdW": [-1.05, -2.03, -2.22, -2.42], "RPBE": [-1.15, -2.13, -2.33, -2.52]}, "agreement": "The functionals agree on the sign at 300 °C, where they differ by up to 0.13 eV, or 6% of its mean size.", "by_other_methods": {"about": "Enthalpy at 298 K, partly from measurement. The gases and the solid's free atoms are in each method, in Gaussians, with rev-vdW-DF2's vibrations. The atoms condense by their elements' measured enthalpies of sublimation (CRC Handbook, 2000), and a compound forms from its elements in rev-vdW-DF2. It has no spin–orbit coupling, whose lowering of a heavy atom would put deposition further downhill. No rate or simulation uses it. Against the tabulated enthalpies of 12 reductions of gaseous halides and oxides by H₂, the mean absolute error was 0.46 eV (20% of the mean size) in ωB97M-V, 0.55 (23%) in ωB97M(2) and 0.35 (15%) in CCSD(T). So ωB97M-V missed our pass mark (0.5 eV and 15%). On the 26 reactions by which the slabs' methods were checked, the mean absolute error was 0.72 eV (21% of the mean size) in ωB97M-V, 0.85 (25%) in ωB97M(2) and 0.32 (9.4%) in CCSD(T). On the 3 that burn ligands, the mean absolute error was 1.68 eV (2.7% of the mean size) in ωB97M-V, 1.68 (2.7%) in ωB97M(2) and 0.32 (2.1%) in CCSD(T) (on the 1 that gave a value). No scored case had Rh or Ir.", "enthalpy_at_25_°C_eV": {"CCSD(T)": -0.78, "ωB97M-V": -1.42, "ωB97M(2)": -0.49}}}, "doses": [{"dose": "Ru(CH2CHCHCH2)(CO)3", "sum": "Ru(CH2CHCHCH2)(CO)3(g) → Ru(s) + 19/22 CH2CHCHCH2(g) + 3/22 CCHCHCCHC* + 3/2 CO2(g) + 9/22 CCHC*", "steps": [{"step": "Ru(CH2CHCHCH2)(CO)3(g) → Ru(CH2CHCHCH2)(CO)3*", "rev-vdW-DF2": [-4.23, 0.0, 3.7, 3.7, 3.6], "r²SCAN+rVV10": [-4.88, 0.0, 3.7, 3.7, 3.6], "optB88-vdW": [-4.0, 0.0, 3.7, 3.7, 3.6], "RPBE": [-1.61, 0.0, 3.7, 3.7, 3.6]}, {"step": "Ru(CH2CHCHCH2)(CO)3* → Ru(CH2CHCHCH)(CO)3* + H*", "times": "3/22", "rev-vdW-DF2": [-0.32, 0.29, 11.2, 11.6, 11.8], "r²SCAN+rVV10": [-0.36, 0.3, 11.1, 11.5, 11.8], "optB88-vdW": [-0.26, 0.34, 10.7, 11.1, 11.4], "RPBE": [-0.28, 0.33, 10.8, 11.3, 11.6], "bonds_at_the_saddle": "C–H 1.58 Å", "log10_prefactor": 14.1}, {"step": "Ru(CH2CHCHCH2)(CO)3* → Ru(CO)3* + CH2CHCHCH2*", "times": "19/22", "rev-vdW-DF2": [-0.12, 0.32, 9.9, 10.5, 10.9], "r²SCAN+rVV10": [-0.14, 0.38, 9.2, 10.0, 10.5], "optB88-vdW": [-0.05, 0.28, 10.3, 10.8, 11.2], "RPBE": [-0.18, 0.3, 10.1, 10.6, 11.0], "bonds_at_the_saddle": "Ru–C 2.33 Å", "log10_prefactor": 13.3}, {"step": "Ru(CH2CHCHCH)(CO)3* → Ru(CO)3* + CH2CHCHCH*", "times": "3/22", "rev-vdW-DF2": [-0.12, 0.56, 7.6, 8.8, 9.6], "r²SCAN+rVV10": [-0.13, 0.67, 6.5, 7.8, 8.7], "optB88-vdW": [-0.06, 0.49, 8.3, 9.4, 10.1], "RPBE": [-0.17, 0.18, 11.7, 12.1, 12.4], "bonds_at_the_saddle": "Ru–C 2.83 Å", "log10_prefactor": 13.7}, {"step": "Ru(CO)3* → Ru(CO)2* + CO*", "note": "Its top isn't a converged saddle, but is held where a learned potential's was.", "rev-vdW-DF2": [-0.11, 0.21, 11.0, 11.3, 11.6], "r²SCAN+rVV10": [-0.18, 0.24, 10.7, 11.1, 11.4], "optB88-vdW": [-0.08, 0.23, 10.8, 11.2, 11.5], "RPBE": [-0.05, 0.26, 10.4, 10.9, 11.2], "log10_prefactor": 13.2}, {"step": "CH2CHCHCH2* → CH2CHCHCH2(g)", "times": "19/22", "rev-vdW-DF2": [2.5, 2.5, -8.7, -4.0, -0.8], "r²SCAN+rVV10": [2.91, 2.91, -13.0, -7.6, -3.8], "optB88-vdW": [2.27, 2.27, -6.2, -2.0, 1.0], "RPBE": [1.01, 1.01, 7.2, 9.1, 10.4], "log10_prefactor": 18.0}, {"step": "CH2CHCHCH* → CHCHCHCH* + H*", "times": "3/22", "rev-vdW-DF2": [-0.45, 0.32, 10.6, 10.9, 11.2], "r²SCAN+rVV10": [-0.52, 0.28, 11.0, 11.2, 11.4], "optB88-vdW": [-0.28, 0.48, 8.9, 9.5, 10.0], "RPBE": [-0.29, 0.47, 9.0, 9.6, 10.0], "bonds_at_the_saddle": "C–H 1.46 Å", "log10_prefactor": 13.7}, {"step": "Ru(CO)2* → Ru(CO)* + CO*", "rev-vdW-DF2": [0.18, 0.41, 9.1, 9.9, 10.5], "r²SCAN+rVV10": [0.25, 0.51, 8.0, 9.0, 9.7], "optB88-vdW": [0.07, 0.33, 10.0, 10.6, 11.1], "RPBE": [-0.23, 0.13, 12.1, 12.4, 12.6], "bonds_at_the_saddle": "Ru–O 3.27 Å", "log10_prefactor": 13.5}, {"step": "CHCHCHCH* → CHCHCHC* + H*", "times": "3/22", "rev-vdW-DF2": [-0.36, 0.24, 11.6, 11.9, 12.1], "r²SCAN+rVV10": [-0.41, 0.23, 11.7, 12.0, 12.2], "optB88-vdW": [-0.34, 0.26, 11.3, 11.7, 11.9], "RPBE": [-0.34, 0.25, 11.4, 11.8, 12.0], "bonds_at_the_saddle": "C–H 1.58 Å", "log10_prefactor": 14.0}, {"step": "CHCHCHC* → CCHCHC* + H*", "times": "3/22", "rev-vdW-DF2": [-0.25, 0.32, 10.8, 11.3, 11.6], "r²SCAN+rVV10": [-0.27, 0.32, 10.8, 11.2, 11.5], "optB88-vdW": [-0.21, 0.35, 10.5, 11.0, 11.3], "RPBE": [-0.23, 0.33, 10.7, 11.2, 11.5], "bonds_at_the_saddle": "C–H 1.60 Å", "log10_prefactor": 14.0}, {"step": "Ru(CO)* → Ru* + CO*", "rev-vdW-DF2": [-0.19, 0.27, 10.0, 10.5, 10.9], "r²SCAN+rVV10": [-0.21, 0.27, 9.9, 10.5, 10.8], "optB88-vdW": [-0.22, 0.26, 10.1, 10.5, 10.9], "RPBE": [-0.22, 0.31, 9.6, 10.2, 10.6], "bonds_at_the_saddle": "Ru–C 2.84 Å", "log10_prefactor": 12.9}, {"step": "CO* → C* + O*", "times": "3/2", "rev-vdW-DF2": [-0.25, 2.03, -8.7, -5.1, -2.5], "r²SCAN+rVV10": [-0.44, 2.07, -9.1, -5.4, -2.8], "optB88-vdW": [-0.18, 2.13, -9.8, -5.9, -3.2], "RPBE": [0.21, 2.42, -12.9, -8.5, -5.4], "bonds_at_the_saddle": "C–O 1.77 Å", "log10_prefactor": 12.8}, {"step": "CO* + O* → CO2*", "times": "3/2", "rev-vdW-DF2": [1.39, 1.67, -4.9, -1.8, 0.4], "r²SCAN+rVV10": [1.45, 1.85, -6.7, -3.3, -0.9], "optB88-vdW": [1.46, 1.68, -5.0, -1.9, 0.3], "RPBE": [1.5, 1.68, -4.9, -1.8, 0.3], "bonds_at_the_saddle": "O–C 1.69 Å", "log10_prefactor": 12.9}, {"step": "CO2* → CO2(g)", "times": "3/2", "rev-vdW-DF2": [0.5, 0.5, 10.9, 11.8, 12.4], "r²SCAN+rVV10": [0.74, 0.74, 8.3, 9.7, 10.6], "optB88-vdW": [0.45, 0.45, 11.4, 12.2, 12.8], "RPBE": [-0.37, 0.0, 13.0, 13.1, 13.1], "log10_prefactor": 16.2}, {"step": "C* + H* → CH*", "times": "6/11", "rev-vdW-DF2": [-0.05, 0.79, 4.9, 6.4, 7.5], "r²SCAN+rVV10": [0.04, 0.86, 4.2, 5.8, 7.0], "optB88-vdW": [-0.11, 0.79, 5.0, 6.4, 7.5], "RPBE": [-0.12, 0.78, 5.1, 6.6, 7.6], "bonds_at_the_saddle": "C–H 1.62 Å", "log10_prefactor": 13.4}, {"step": "CH* + C* → CHC*", "times": "6/11", "rev-vdW-DF2": [0.3, 1.35, -1.4, 1.1, 2.9], "r²SCAN+rVV10": [0.41, 1.48, -2.8, 0.0, 1.9], "optB88-vdW": [0.32, 1.36, -1.5, 1.1, 2.8], "RPBE": [0.26, 1.31, -0.9, 1.5, 3.2], "bonds_at_the_saddle": "C–C 2.12 Å", "log10_prefactor": 13.0}, {"step": "CCHCHC* + CHC* → CCHCHCCHC*", "times": "3/22", "rev-vdW-DF2": [0.03, 1.13, 0.9, 3.0, 4.5], "r²SCAN+rVV10": [0.11, 1.23, -0.1, 2.2, 3.8], "optB88-vdW": [-0.01, 1.15, 0.8, 2.9, 4.4], "RPBE": [0.05, 1.18, 0.4, 2.6, 4.2], "bonds_at_the_saddle": "C–C 1.89 Å", "log10_prefactor": 13.0}, {"step": "CHC* + C* → CCHC*", "times": "9/22", "rev-vdW-DF2": [0.33, 1.23, 0.0, 2.3, 3.9], "r²SCAN+rVV10": [0.47, 1.34, -1.1, 1.4, 3.1], "optB88-vdW": [0.3, 1.25, -0.1, 2.2, 3.8], "RPBE": [0.27, 1.23, 0.1, 2.3, 3.9], "bonds_at_the_saddle": "C–C 1.90 Å", "log10_prefactor": 13.1}, {"step": "Ru* → Ru(s)", "reaction_energy_eV": {"rev-vdW-DF2": -1.34, "r²SCAN+rVV10": -1.37, "optB88-vdW": -1.26, "RPBE": -1.24}}]}, {"dose": "chd", "sum": "0.6136 chd(g) + 3/22 CCHCHCCHC* + 9/22 CCHC* → 21/22 C6H6(g)", "steps": [{"step": "chd(g) → chd*", "times": "0.6136", "rev-vdW-DF2": [-2.48, 0.0, 5.0, 4.9, 4.9], "r²SCAN+rVV10": [-2.89, 0.0, 5.0, 4.9, 4.9], "optB88-vdW": [-2.29, 0.0, 5.0, 4.9, 4.9], "RPBE": [-0.72, 0.0, 5.0, 4.9, 4.9]}, {"step": "chd* → cyclo[CH2CHCHCHCHCH]* + H*", "times": "0.6136", "rev-vdW-DF2": [-0.78, 0.02, 13.0, 13.1, 13.1], "r²SCAN+rVV10": [-0.83, 0.02, 13.0, 13.1, 13.1], "optB88-vdW": [-0.72, 0.09, 13.0, 13.1, 13.1], "RPBE": [-0.64, 0.1, 12.9, 12.9, 13.0], "bonds_at_the_saddle": "C–H 1.39 Å", "log10_prefactor": 13.2}, {"step": "cyclo[CH2CHCHCHCHCH]* → C6H6* + H*", "times": "0.6136", "rev-vdW-DF2": [-0.62, 0.47, 9.4, 10.1, 10.6], "r²SCAN+rVV10": [-0.7, 0.51, 9.0, 9.8, 10.3], "optB88-vdW": [-0.53, 0.53, 8.7, 9.5, 10.1], "RPBE": [-0.48, 0.55, 8.5, 9.4, 10.0], "bonds_at_the_saddle": "C–H 1.60 Å", "log10_prefactor": 14.2}, {"step": "CCHC* → CHC* + C*", "times": "0.2046", "rev-vdW-DF2": [-0.33, 0.91, 4.3, 5.9, 7.1], "r²SCAN+rVV10": [-0.47, 0.86, 4.7, 6.3, 7.4], "optB88-vdW": [-0.3, 0.95, 3.9, 5.6, 6.8], "RPBE": [-0.27, 0.96, 3.7, 5.5, 6.7], "bonds_at_the_saddle": "C–C 1.90 Å", "log10_prefactor": 13.9}, {"step": "C6H6* → C6H6(g)", "times": "21/22", "rev-vdW-DF2": [2.45, 2.45, -9.6, -5.1, -1.9], "r²SCAN+rVV10": [2.83, 2.83, -13.7, -8.5, -4.8], "optB88-vdW": [2.2, 2.2, -7.0, -2.9, -0.1], "RPBE": [0.64, 0.64, 9.6, 10.8, 11.6], "log10_prefactor": 16.4}, {"step": "CCHC* + H* → CHCHC*", "times": "0.2046", "rev-vdW-DF2": [-0.09, 0.56, 7.3, 8.3, 9.1], "r²SCAN+rVV10": [-0.06, 0.6, 6.9, 8.0, 8.8], "optB88-vdW": [-0.17, 0.56, 7.3, 8.4, 9.1], "RPBE": [-0.14, 0.56, 7.3, 8.4, 9.1], "bonds_at_the_saddle": "C–H 1.67 Å", "log10_prefactor": 13.3}, {"step": "C* + H* → CH*", "times": "0.2046", "values": "as above"}, {"step": "CHCHC* + CH* → CHCHCHC*", "times": "0.2046", "rev-vdW-DF2": [0.01, 0.84, 3.6, 5.2, 6.4], "r²SCAN+rVV10": [0.1, 0.97, 2.2, 4.1, 5.4], "optB88-vdW": [0.03, 0.88, 3.3, 4.9, 6.1], "RPBE": [0.0, 0.85, 3.6, 5.2, 6.3], "bonds_at_the_saddle": "C–C 1.91 Å", "log10_prefactor": 12.6}, {"step": "CHCHCHC* → CCHCHC* + H*", "times": "0.2046", "values": "as above"}, {"step": "CCHCHC* + CHC* → CCHCHCCHC*", "times": "0.2046", "values": "as above"}, {"step": "CCHCHCCHC* + H* → CCHCHCHCHC*", "times": "0.3409", "rev-vdW-DF2": [0.29, 0.82, 4.1, 5.7, 6.9], "r²SCAN+rVV10": [0.29, 0.79, 4.4, 6.0, 7.1], "optB88-vdW": [0.17, 0.79, 4.5, 6.0, 7.1], "RPBE": [0.18, 0.82, 4.1, 5.7, 6.8], "bonds_at_the_saddle": "C–H 1.56 Å", "log10_prefactor": 12.9}, {"step": "CCHCHCHCHC* → cyclo[CCCHCHCHCH]*", "times": "0.3409", "rev-vdW-DF2": [0.94, 1.73, -3.9, -0.6, 1.6], "r²SCAN+rVV10": [1.18, 1.98, -6.6, -2.9, -0.3], "optB88-vdW": [0.72, 1.56, -2.0, 0.9, 2.9], "RPBE": [0.4, 1.22, 1.5, 3.8, 5.4], "bonds_at_the_saddle": "C–C 2.00 Å", "log10_prefactor": 14.6}, {"step": "cyclo[CCCHCHCHCH]* + H* → cyclo[CCHCHCHCHCH]*", "times": "0.3409", "rev-vdW-DF2": [-0.42, 0.66, 5.9, 7.2, 8.1], "r²SCAN+rVV10": [-0.5, 0.68, 5.7, 7.0, 7.9], "optB88-vdW": [-0.29, 0.67, 5.9, 7.1, 8.0], "RPBE": [0.09, 0.7, 5.5, 6.9, 7.8], "bonds_at_the_saddle": "C–H 1.49 Å", "log10_prefactor": 13.0}, {"step": "cyclo[CCHCHCHCHCH]* + H* → C6H6*", "times": "0.3409", "rev-vdW-DF2": [-0.28, 0.55, 7.4, 8.4, 9.2], "r²SCAN+rVV10": [-0.26, 0.6, 6.9, 8.0, 8.8], "optB88-vdW": [-0.35, 0.55, 7.4, 8.5, 9.2], "RPBE": [-0.34, 0.55, 7.4, 8.4, 9.2], "bonds_at_the_saddle": "C–H 1.66 Å", "log10_prefactor": 13.3}]}]}, "competing_reactions": {"fastest_steps_of_each_reactant_and_ligand": {"Ru(CH2CHCHCH2)(CO)3*": [{"step": "Ru(CH2CHCHCH2)(CO)3* → Ru(CH2CHCHCH)(CO)3* + H*", "values": "as above"}, {"step": "Ru(CH2CHCHCH2)(CO)3* → Ru(CO)3* + CH2CHCHCH2*", "values": "as above"}, {"step": "Ru(CH2CHCHCH2)(CO)3* → Ru(CH2CHCHCH2)(CO)2* + CO*", "rev-vdW-DF2": [0.14, 0.7, 6.7, 8.0, 8.9], "r²SCAN+rVV10": [0.19, 0.76, 6.1, 7.5, 8.5], "optB88-vdW": [0.03, 0.7, 6.7, 8.0, 8.9], "RPBE": [-0.37, 0.67, 7.0, 8.2, 9.1], "bonds_at_the_saddle": "Ru–C 2.83 Å", "log10_prefactor": 14.2}, {"step": "Ru(CH2CHCHCH2)(CO)3* → Ru(CH2CHCHCH2)(CO)3(g)", "rev-vdW-DF2": [4.23, 4.23, -26.1, -18.2, -12.6], "r²SCAN+rVV10": [4.88, 4.88, -33.1, -23.9, -17.5], "optB88-vdW": [4.0, 4.0, -23.8, -16.2, -10.9], "RPBE": [1.61, 1.61, 1.8, 4.8, 7.0], "log10_prefactor": 19.0}], "chd*": [{"step": "chd* → cyclo[CH2CHCHCHCHCH]* + H*", "values": "as above"}, {"step": "chd* → chd(g)", "rev-vdW-DF2": [2.48, 2.48, -8.4, -3.8, -0.6], "r²SCAN+rVV10": [2.89, 2.89, -12.8, -7.4, -3.7], "optB88-vdW": [2.29, 2.29, -6.4, -2.1, 0.8], "RPBE": [0.72, 0.72, 10.3, 11.7, 12.6], "log10_prefactor": 18.0}], "CH2CHCHCH2*": [{"step": "CH2CHCHCH2* → CH2CHCHCH* + H*", "rev-vdW-DF2": [-0.31, 0.34, 10.3, 10.8, 11.1], "r²SCAN+rVV10": [-0.34, 0.34, 10.3, 10.7, 11.1], "optB88-vdW": [-0.27, 0.37, 9.9, 10.5, 10.9], "RPBE": [-0.28, 0.36, 10.0, 10.6, 11.0], "bonds_at_the_saddle": "C–H 1.56 Å", "log10_prefactor": 13.7}, {"step": "CH2CHCHCH2* → CH2CHCHCH2(g)", "values": "as above"}], "CO*": [{"step": "CO* → CO(g)", "rev-vdW-DF2": [2.03, 2.03, -5.3, -1.7, 0.8], "r²SCAN+rVV10": [2.22, 2.22, -7.3, -3.4, -0.6], "optB88-vdW": [1.99, 1.99, -4.8, -1.3, 1.1], "RPBE": [1.65, 1.65, -1.2, 1.7, 3.7], "log10_prefactor": 16.2}, {"step": "CO* → C* + O*", "values": "as above"}]}, "the_precursor_alone": {"about": "One dose and purge of the precursor on the clean face at 400 °C, in rev-vdW-DF2's simulation.", "gases_given_off_less_taken_up_per_nm2": {"CO(g)": 12, "H2(g)": 9.3, "Ru(CH2CHCHCH2)(CO)3(g)": -4.0, "CH2CHCHCH2(g)": 0.0082}, "left_on_each_nm2": {"CCHC*": 5.3}, "one_of_its_routes": "Ru(CH2CHCHCH2)(CO)3(g) → Ru(s) + 4/3 CCHC* + 3 CO(g) + 7/3 H2(g)", "steps": [{"step": "Ru(CH2CHCHCH2)(CO)3(g) → Ru(CH2CHCHCH2)(CO)3*", "values": "as above"}, {"step": "Ru(CH2CHCHCH2)(CO)3* → Ru(CH2CHCHCH)(CO)3* + H*", "values": "as above"}, {"step": "Ru(CH2CHCHCH)(CO)3* → Ru(CO)3* + CH2CHCHCH*", "values": "as above"}, {"step": "Ru(CO)3* → Ru(CO)2* + CO*", "values": "as above"}, {"step": "CH2CHCHCH* → CHCHCHCH* + H*", "values": "as above"}, {"step": "Ru(CO)2* → Ru(CO)* + CO*", "values": "as above"}, {"step": "CHCHCHCH* → CHCHCHC* + H*", "values": "as above"}, {"step": "CHCHCHC* → CHCHC* + CH*", "rev-vdW-DF2": [-0.01, 0.83, 4.5, 6.0, 7.0], "r²SCAN+rVV10": [-0.1, 0.87, 4.0, 5.6, 6.7], "optB88-vdW": [-0.03, 0.85, 4.3, 5.8, 6.9], "RPBE": [0.0, 0.84, 4.3, 5.9, 7.0], "bonds_at_the_saddle": "C–C 1.91 Å", "log10_prefactor": 13.3}, {"step": "CHCHC* → CCHC* + H*", "rev-vdW-DF2": [0.09, 0.65, 7.6, 8.6, 9.3], "r²SCAN+rVV10": [0.06, 0.66, 7.5, 8.5, 9.2], "optB88-vdW": [0.17, 0.73, 6.7, 7.9, 8.7], "RPBE": [0.14, 0.7, 7.0, 8.1, 8.9], "bonds_at_the_saddle": "C–H 1.67 Å", "log10_prefactor": 14.3}, {"step": "Ru(CO)* → Ru* + CO*", "values": "as above"}, {"step": "CO* → CO(g)", "times": "3", "values": "as above"}, {"step": "CH* → C* + H*", "times": "1/3", "rev-vdW-DF2": [0.05, 0.84, 5.2, 6.6, 7.6], "r²SCAN+rVV10": [-0.04, 0.82, 5.4, 6.8, 7.8], "optB88-vdW": [0.11, 0.9, 4.6, 6.1, 7.2], "RPBE": [0.12, 0.9, 4.7, 6.2, 7.2], "bonds_at_the_saddle": "C–H 1.62 Å", "log10_prefactor": 14.1}, {"step": "2 CH* → C2H2*", "times": "1/3", "rev-vdW-DF2": [0.42, 1.22, -0.2, 2.1, 3.7], "r²SCAN+rVV10": [0.53, 1.34, -1.6, 1.0, 2.7], "optB88-vdW": [0.45, 1.23, -0.4, 2.0, 3.6], "RPBE": [0.38, 1.17, 0.3, 2.5, 4.1], "bonds_at_the_saddle": "C–C 2.09 Å", "log10_prefactor": 12.8}, {"step": "C2H2* → CHC* + H*", "times": "1/3", "rev-vdW-DF2": [-0.07, 0.68, 7.3, 8.3, 9.1], "r²SCAN+rVV10": [-0.15, 0.65, 7.6, 8.6, 9.4], "optB88-vdW": [-0.02, 0.73, 6.7, 7.9, 8.8], "RPBE": [-0.01, 0.74, 6.6, 7.8, 8.7], "bonds_at_the_saddle": "C–H 1.59 Å", "log10_prefactor": 14.3}, {"step": "CHC* + C* → CCHC*", "times": "1/3", "values": "as above"}, {"step": "2 H* → H2*, with no saddle by assumption", "times": "7/3", "note": "Many starts of H2* fell apart as they relaxed on the learned potential PET-MAD, so the simulation lets it split and rejoin with no saddle, beside any path that has one. DFT didn't test that.", "reaction_energy_eV": {"rev-vdW-DF2": 0.71, "r²SCAN+rVV10": 0.77, "optB88-vdW": 0.67, "RPBE": 0.66}}, {"step": "H2* → H2(g)", "times": "7/3", "rev-vdW-DF2": [0.52, 0.52, 9.1, 9.9, 10.5], "r²SCAN+rVV10": [0.69, 0.69, 7.3, 8.5, 9.3], "optB88-vdW": [0.44, 0.44, 9.9, 10.6, 11.1], "RPBE": [0.28, 0.28, 11.6, 12.0, 12.3], "log10_prefactor": 14.5}, {"step": "Ru* → Ru(s)", "values": "as above"}]}, "by_thermodynamics": {"about": "Each reactant's most favourable overall reaction by itself or with the film, whatever its rate, among the calculated solids and this network's gases, by rev-vdW-DF2's free energy at 300 °C.", "Ru(CH2CHCHCH2)(CO)3": {"reaction": "Ru(CH2CHCHCH2)(CO)3(g) → Ru(s) + 4 C(s) + 3/2 CO2(g) + 3/2 CH4(g)", "electronic energy, and free energy at 200, 300 and 400 °C with each gas at 1 bar, in eV": {"rev-vdW-DF2": [-3.34, -4.27, -4.46, -4.63], "r²SCAN+rVV10": [-3.41, -4.34, -4.52, -4.7], "optB88-vdW": [-3.26, -4.19, -4.38, -4.55], "RPBE": [-2.63, -3.57, -3.75, -3.92]}, "agreement": "The functionals agree on the sign at 300 °C, where they differ by up to 0.77 eV, or 18% of its mean size."}, "chd": {"reaction": "chd(g) → 4 C(s) + 2 CH4(g)", "electronic energy, and free energy at 200, 300 and 400 °C with each gas at 1 bar, in eV": {"rev-vdW-DF2": [-2.61, -3.19, -3.29, -3.38], "r²SCAN+rVV10": [-2.76, -3.33, -3.44, -3.53], "optB88-vdW": [-2.65, -3.22, -3.32, -3.42], "RPBE": [-2.14, -2.71, -2.81, -2.91]}, "agreement": "The functionals agree on the sign at 300 °C, where they differ by up to 0.63 eV, or 20% of its mean size."}}, "decomposition_in_the_gas": {"method": "Single points in Gaussian bases in our DFT code, on PBE0-D3(BJ) structures, for the single steps that a search with the learned potential OrbMol-v2 found likeliest. Saddles have transition-state theory's rates, and bonds that break without one a ceiling, from rejoining at every collision. The rates are for 10 Pa of the vapour in 100 Pa of N2, and are forward ones alone, so less is lost where the products rejoin. Surfaces, chains and routes of several steps aren't counted, and can be far faster. Against 5 measured rates of silanes' and aluminium alkyls' eliminations at high pressure, the rates were off by a mean factor of 18.1 in ωB97M-V, 19.8 in PBE0-D3(BJ) and 86.0 in r²SCAN-D4. As free-energy barriers, in ωB97M-V, 8 differences between them of over 0.2 eV (0.68 on average) were 29% off, and 100% had the right sign. So ωB97M-V missed our pass mark (tenfold, with differences under 50% off and 85% right in sign). No transition metal's rate was checked, nor the slowing at low pressure. These rates aren't in the simulation.", "Ru(CH2CHCHCH2)(CO)3": {"fastest_at_400_°C": "Ru(CH2CHCHCH2)(CO)3 → Ru(CH2CHCHCH2)(CO)2 + CO", "log10 of a ceiling on the calculated channels' forward rate per second at 200, 300 and 400 °C": {"ωB97M-V": [0.9, 3.8, 5.4], "PBE0-D3(BJ)": [-1.2, 2.2, 4.4], "r²SCAN-D4": [-1.7, 1.8, 4.2], "ωB97M(2)": [-0.8, 2.5, 4.7], "CCSD(T)": [0.4, 3.5, 5.2]}}, "chd": {"fastest_at_400_°C": "chd → cyclo[CH2CHCHCHCHCH] + H", "doubts": ["A molecule with a ring or a multiple bond often falls apart fastest by a shift of hydrogen, a retro-ene step or its ring's opening, which the total lacks."], "log10 of a ceiling on the calculated channels' forward rate per second at 200, 300 and 400 °C": {"ωB97M-V": [-17.9, -11.9, -7.6], "PBE0-D3(BJ)": [-15.8, -10.2, -6.2], "r²SCAN-D4": [-14.8, -9.3, -5.4], "ωB97M(2)": [-18.4, -12.3, -7.9], "CCSD(T)": [-18.5, -12.3, -8.0]}}}}, "simulated_growth": {"about": "Simulated every 25 °C. Growth is the metal's atoms a nm² in the last cycle, and counts from 0.15. It's unlimited, as in chemical vapour deposition, if it's over 30 or if a dose of the precursor by itself still deposits over a quarter as much after 200 to 1,900 s of it, on the shared steps, which lack any traps or routes that this cycle's add. That deposit may then still be changing, by tenfold or more. What one reactant deposits otherwise is named at about that share, and etching is a net loss of the metal. Such rates assume an endless supply of gas. Self-limited growth needn't be saturated, since the cycle may clear the residues that stop a reactant by itself. A window is where growth is self-limited, the metal's share of the deposit is within 9 at.% of the film's, the precursor doesn't go on depositing with its residues, and no foreign solid is named. One is named only if it's favoured at the end of every dose (in unlimited growth, of the precursor's), among the elements and the incomplete set of compounds, nearly all binary, that were calculated. The face also has to hold over one atom a nm² of each of its foreign elements, even if only in whole ligands, so a solid may be favoured within a window too. Of several, the one that gains most for each of its atoms is named, though another may be more stable. All four functionals put every checked deposition from a halide, a carbonyl or RuO4 too far uphill, by about half of its enthalpy's mean size, so a lack of growth, or etching, may be false even where they agree.", "doubt": "As the precursor lands, a ligand already lets go of much of its hold on the metal, so its binding includes that, and its first barriers aren't those of the whole molecule. Whether a search finds such a form is partly chance, and can make similar precursors' binding differ by over 2 eV. The precursor's carbon has no sink in the model's main runs, so any that stays shuts the face, and limits the growth by assumption. A lack of deposition by the precursor alone, or a window's upper end, is therefore no sign that it's stable. In the other limit, if its carbon can also become graphite with no barrier, which may be too easy, the precursor alone first goes on depositing at 250 °C in rev-vdW-DF2. Only bare C atoms and chains become graphite, so any other fragments can jam the face, and delay that by over 100 K. At 375 °C in RPBE the cycles don't settle, but swing, and their mean is given. Such swings need the model's uniform layer, and may not be real.", "rev-vdW-DF2": {"outcomes": {"50 to 600 °C": "no growth of Ru, with solid C favoured", "625 °C": "no growth of Ru, with solid C favoured; the precursor by itself deposits more if its residues can form RuC (which is unstable to its elements at 300 °C, and so stands for an impure film)", "650 °C": "the equations couldn't be integrated"}, "°C": [100, 150, 200, 250, 300, 350, 400], "Ru in a cycle": [0, 0, 0, 0, 0, 0, 0], "Ru from the precursor alone, with no sink for its carbon": [0, 0, 0, 0, 0, 0, 0], "Ru from the precursor alone, if its residues can form solids, and its carbon graphite, with no barrier": [0.025, 0, 0, 5.3, 5.7, 14, 120], "where_the_layer_swings_from_cycle_to_cycle_so_that_the_last_ones'_mean_is_given": "400 to 450 °C", "C left in broken ligands by its first dose": [8.1, 15, 16, 16, 16, 16, 16], "at_400_°C_where_the_cycles_give_no_growth": {"left_on_each_nm2": {"CCHCHCCHC*": 3.0, "CCHC*": 0.16}}}, "r²SCAN+rVV10": {"outcomes": {"50 to 650 °C": "no growth of Ru, with solid C favoured"}, "°C": [100, 150, 200, 250, 300, 350, 400], "Ru in a cycle": [0.005, 0, 0, 0, 0, 0.014, 0.0066], "Ru from the precursor alone, with no sink for its carbon": [0.024, 0, 0, 0, 0, 0, 0], "Ru from the precursor alone, if its residues can form solids, and its carbon graphite, with no barrier": [0.024, 0, 0, 5.3, 5.4, 7.7, 42], "where_the_layer_swings_from_cycle_to_cycle_so_that_the_last_ones'_mean_is_given": "525 °C", "C left in broken ligands by its first dose": [7.7, 11, 16, 16, 16, 16, 16], "at_400_°C_where_the_cycles_give_no_growth": {"left_on_each_nm2": {"CCHCHCCHC*": 3.0, "CCHC*": 0.15}}}, "optB88-vdW": {"outcomes": {"50 to 550 °C": "no growth of Ru, with solid C favoured", "575 °C": "no growth of Ru, with solid C favoured; the precursor by itself deposits more if its residues can form RuC (which is unstable to its elements at 300 °C, and so stands for an impure film)", "600 °C": "unlimited growth, with solid C favoured; the precursor by itself deposits more if its residues can form RuC (which is unstable to its elements at 300 °C, and so stands for an impure film)", "625 to 650 °C": "the equations couldn't be integrated"}, "°C": [100, 150, 200, 250, 300, 350, 400], "Ru in a cycle": [0, 0, 0, 0, 0, 0, 0], "Ru from the precursor alone, with no sink for its carbon": [0, 0, 0, 0, 0, 0, 0], "Ru from the precursor alone, if its residues can form solids, and its carbon graphite, with no barrier": [0, 0.007, 0, 5.1, 5.5, 10, 80], "where_the_layer_swings_from_cycle_to_cycle_so_that_the_last_ones'_mean_is_given": "425 °C", "C left in broken ligands by its first dose": [8.6, 15, 15, 16, 16, 16, 16], "at_400_°C_where_the_cycles_give_no_growth": {"left_on_each_nm2": {"CCHCHCCHC*": 3.0, "CCHC*": 0.19}, "most_limiting_step": "C6H6* → C6H6(g), in the dose and purge of chd. Its barrier on the bare face is 2.20 eV. Made ten times faster both ways, it raises the growth a few cycles later from 0.00021 to 0.00094, the most of 23 tried that pile up no residue. Over the last 20 of 200 more cycles the mean growth is 0.00094 with that haste, and 0.00021 without."}}, "RPBE": {"outcomes": {"50 to 525 °C": "no growth of Ru, with solid C favoured", "550 to 650 °C": "self-limited growth, with solid C favoured"}, "°C": [100, 150, 200, 250, 300, 350, 400], "Ru in a cycle": [0, 0, 0, 0, 0, 0, 0], "Ru from the precursor alone, with no sink for its carbon": [0, 0, 0.007, 0, 0, 0, 0], "Ru from the precursor alone, if its residues can form solids, and its carbon graphite, with no barrier": [0, 0, 1.3, 5.3, 68, 990, 8400], "where_the_layer_swings_from_cycle_to_cycle_so_that_the_last_ones'_mean_is_given": "375 °C", "C left in broken ligands by its first dose": [12, 12, 12, 13, 16, 16, 15], "at_400_°C_where_the_cycles_give_no_growth": {"left_on_each_nm2": {"CCHC*": 4.2, "CCHCHCCHC*": 0.57, "C*": 0.064}, "most_limiting_step": "C2H2* → C2H2(g), in the dose and purge of chd. Its barrier on the bare face is 2.42 eV. Made ten times faster both ways, it raises the growth a few cycles later from 0.004 to 0.034, the most of 16 tried that pile up no residue. Over the last 20 of 200 more cycles the mean growth is 0.035 with that haste, and 0.004 without."}}, "rev-vdW-DF2, if every adsorbate crowds every other": {"50 to 575 °C": "no growth of Ru, with solid C favoured", "600 °C": "no growth of Ru, with solid C favoured; the precursor by itself deposits more if its residues can form RuC (which is unstable to its elements at 300 °C, and so stands for an impure film)", "625 to 650 °C": "unlimited growth, with solid C favoured; the precursor by itself deposits more if its residues can form RuC (which is unstable to its elements at 300 °C, and so stands for an impure film)"}}, "one_simulated_cycle": {"about": "The mean of the last 36 of the 100 cycles, which swing, of rev-vdW-DF2's simulation at 400 °C, on each nm². Only the largest amounts are given.", "doses": [{"dose": "Ru(CH2CHCHCH2)(CO)3", "gases_given_off_less_taken_up": {"H2(g)": 0.0062}, "left_after_its_purge": {"CCHCHCCHC*": 3.0, "CCHC*": 0.18}}, {"dose": "chd", "gases_given_off_less_taken_up": {"chd(g)": -6500, "C6H6(g)": 6500, "H2(g)": 6500}, "left_after_its_purge": {"CCHCHCCHC*": 3.0, "CCHC*": 0.16}}]}, "simulated_window_up_to_400_°C": {"rev-vdW-DF2": "none", "r²SCAN+rVV10": "none", "optB88-vdW": "none", "RPBE": "none", "agreement": "No functional has one.", "rev-vdW-DF2, if every adsorbate crowds every other": "none"}}